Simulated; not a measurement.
{"formula": "Ba2Ge", "space_group": "Pnma", "property": "elastic stiffness", "method": {"name": "r²SCAN, from the stresses under strains of about 1% with the atoms relaxed, at 0 K", "program": "dft", "known_error": "In our tests of r²SCAN on semiconductors and insulators without moments, the bulk modulus was typically 6% from the measured one (167 crystals), and the shear modulus 4%, mostly too high (57)."}, "notes": ["The constants are the independent ones, in Voigt's notation, with x along a and y in the plane of a and b.", "The first three moduli are a polycrystal's, as Hill's means of Reuss's and Voigt's bounds, and they give the sound speeds and the Debye temperature. The hydrostatic bulk modulus is a single crystal's, in the limit of zero pressure. The minimum conductivity is Cahill's estimate of what vibrations alone would carry in the same solid fully disordered, at high temperature, and isn't the crystal's.", "An elastically stable crystal can still have unstable vibrations."], "caution": "The crystal's structure or ground state is in some doubt; see the notes after the results.", "structure": {"cell": {"a": 8.485, "b": 5.443, "c": 10.143}, "sites": [["Ba", "4c", 0.0173, 0.25, 0.1716], ["Ba", "4c", 0.1466, 0.25, 0.5846], ["Ge", "4c", 0.2491, 0.25, 0.9017]], "relaxed_in": "r²SCAN", "starting_structure": "a measured one from the Crystallography Open Database"}, "values": {"bulk_modulus_GPa": 23.7, "shear_modulus_GPa": 12.5, "young_modulus_GPa": 31.8, "poisson_ratio": 0.28, "elastically_stable": true, "elastic_constants_GPa": {"C11": 32.9, "C12": 14.6, "C13": 18.3, "C22": 41.1, "C23": 16.2, "C33": 42.6, "C44": 9.9, "C55": 13.7, "C66": 18.1}, "density_g_per_cm3": 4.92, "hydrostatic_bulk_modulus_GPa": 23.5, "bulk_modulus_bounds_GPa": [23.5, 23.9], "shear_modulus_bounds_GPa": [12.1, 12.8], "universal_anisotropy_index": 0.32, "bulk_over_shear_modulus": 1.9, "young_moduli_along_x_y_z_GPa": [23.4, 32.6, 30.5], "linear_compressibilities_along_x_y_z_per_TPa": [18.6, 13.7, 10.3], "longitudinal_sound_speed_km_per_s": 2.86, "transverse_sound_speed_km_per_s": 1.59, "mean_sound_speed_km_per_s": 1.77, "debye_temperature_K": 156, "minimum_lattice_thermal_conductivity_W_per_m_K": 0.29}, "ground_state": {"method": "r²SCAN", "program": "dft", "energy_above_hull_meV_per_atom": 0, "magnetic_order": "none"}, "notes_on_the_results": {"notes": ["The remaining notes are on the crystal's structure and ground state.", "In r²SCAN, a gap as narrow as this crystal's is often half the real one, or less."]}, "run_times": {"this_property": ["r²SCAN relaxation in a fixed cell for the elastic constants, 2 runs (12 atoms, 462 k-points): 19 s (4 steps) and 25 s (5 steps) on one H100 GPU.", "r²SCAN relaxation in a fixed cell for the elastic constants, 4 runs (12 atoms, 462 k-points): from 75 s (4 steps) to 92 s (5 steps) on 16 vCPUs (AMD EPYC), summing to 5.5 min.", "Together these used 88 vCPU-minutes and 44 s of an H100."]}}